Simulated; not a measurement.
{"material": "amorphous Al₂O₃", "defect": "Ba in place of Al", "method": "These results are calculated by density functional theory, in the hybrid HSE06 unless a key names another functional. The film is modelled by 6 periodic cells, with no surface, which were chosen from 8 for a low energy and a wide gap. First the learned potential PET-MAD-S 1.6 quenched them from the melt at about 60 K/ps, with springs to keep hot anions from pairing. r²SCAN then aged each by keeping whichever of over 100 local disturbances lowered it, and r²SCAN+rVV10 relaxed it to zero stress. Plain r²SCAN then relaxed its atoms once more. Each site is a random Al atom of a cell. The film only relaxes about the defect, and isn't melted or annealed with it, so an impurity that was there during growth may be bonded otherwise. Our plane-wave PAW DFT code relaxed each charge at fixed volume and spin, first in r²SCAN (500 eV) from distorted starts and from the neighbouring charges' structures, and then in HSE06 (450 eV) from the best of those, at the k-point (¼, ¼, ¼), with Γ too for the band edges. Spin–orbit coupling and zero-point motion are left out. Charged cells have Kumagai and Oba's correction, and vertical levels that of Gake et al., both in our own code, with the film's dielectric constants from perturbation theory in r²SCAN, at Γ in one to three of its cells.", "known_error": "In our tests, mostly on vacancies, H and main-group guests in oxides and nitrides, a site's thermodynamic level in HSE06 moved by 0.05 eV in VASP at the same structures (root mean square), by 0.2 in a cell four times as large, and by 0.2 with 60% more starts, which moved a mean of six sites by 0.1. Most hardly moved, and a few by 1 eV or more. Those starts moved HSE06's vertical levels by 0.4 eV, and formation energies in both HSE06 and r²SCAN by 0.2, apart from two sites in Si₃N₄. Where we compared them, HSE06's gaps of such cells lay from about 1.5 eV under measured ones (SiO₂ and AlN) to about 1 over (Nb₂O₅), so whether a level near an edge is in a real film's gap isn't settled.", "check_against_measurements": "In HSE06, eleven vertical levels in amorphous oxides were 0.9 eV from measured absorption, photoemission and detrapping energies (root mean square), which misses our bar of 0.6, though an absorption also has the attraction that these leave out. The error in a change was 1.2 eV, against 2.1 for predicting none. HSE06's thermodynamic levels in two silicate glasses failed against redox potentials in melts: under 80% of pairs were in order, and changes were worse than predicting none. A melt compensates each charge and these cells don't, and the errors follow the defect's charge, by about 1 eV for each unit.", "definitions": "A level is the Fermi level at which two relaxed charges are equal in energy, whatever barrier lies between them. A vertical level keeps the atoms of its first charge, and has no attraction between electron and hole. Each method's edges are its own highest filled and lowest empty levels of the same cell with nothing added. They can be tail states, and they and the film's own traps can lie on the miscoordinated atoms that a fast quench leaves. U is the level at which a charge gains an electron less that at which it loses one. It is given only at sites where every carrier is on or beside the defect, and the spin on the Ba changes in both steps with no bond between anions made or broken, so its mean needn't be the difference of the mean levels. A carrier counts as spread if under about half of it lies in a sphere of 15 atoms' volume. So small a cell can't hold a shallow, hydrogen-like state. A state with no unpaired electron is spin-restricted. Each method has its own state of each charge, which is the lowest that it found, except that one with a spread carrier has to be 0.7 eV lower to count, and one with a carrier trapped elsewhere 0.5 eV. Charges that weren't tried can be lower, as the film itself can trap further carriers. A bond is any contact within 0.45 Å of the covalent radii's sum that no third atom bridges at over 80°. Formation energies have the Fermi level at the method's own valence edge, and exchange atoms with bcc Ba and fcc Al. They leave out what the glass itself gained, where undoing the defect shows a gain. If the Ba held all the change, its formal valence would be the charge plus 3. An atom's spin or share is that in its Voronoi cell.", "charges_tried": ["0", "−1"], "site": "3 of 6", "place_angstrom": [3.17, 7.87, 3.93], "bonds_of_the_Al_that_was_there_in_r2scan": "O at 1.75, O at 1.76, O at 1.78, O at 1.78 Å", "the_host_cells_atoms_by_number_of_bonds_in_r2scan": {"Al": {"4": 24, "5": 19, "6": 1}, "O": {"2": 4, "3": 59, "4": 3}}, "structure_before_relaxing_made_from_the_r2scan_host": {"lattice_angstrom": [[10.36, -0.039, 0.271], [-0.034, 10.699, -0.003], [0.277, 0.0, 10.578]], "positions_angstrom": {"Al1": [6.64, 3.49, 2.89], "Al2": [4.87, 0.6, 7.61], "Al3": [2.27, 4.06, 1.76], "Al4": [3.29, 3.56, 9.6], "Al5": [0.26, 8.84, 6.88], "Al6": [3.86, 2.22, 3.16], "Al7": [5.97, -0.2, 2.23], "Al8": [10.06, 8.43, 10.14], "Al9": [8.07, 2.17, 9.55], "Al10": [4.71, -0.04, 4.65], "Al11": [8.14, 10.13, 8.16], "Al12": [0.46, 6.26, 5.13], "Al13": [3.46, 5.35, 4.43], "Al14": [5.37, 5.02, 0.51], "Al15": [1.55, 4.8, 7.58], "Al16": [7.13, 4.72, 5.48], "Al17": [10.1, 0.79, 10.67], "Al18": [1.89, 7.46, 0.78], "Al19": [8.29, 7.27, 4.02], "Al20": [7.85, 9.95, 4.78], "Al21": [5.95, 6.98, 3.01], "Al22": [2.87, 0.37, 9.79], "Al23": [0.23, 5.87, 2.11], "Al24": [1.54, 1.74, 7.71], "Al25": [4.91, 2.13, 0.48], "Al26": [2.73, 7.64, 8.69], "Al27": [7.89, 6.03, 0.9], "Al28": [6.01, 8.45, 6.64], "Al29": [8.56, 1.35, 2.71], "Al30": [9.77, 3.57, 4.16], "Al31": [2.48, 9.98, 6.29], "Al32": [5.62, 10.11, 9.77], "Al33": [0.95, 1.42, 2.79], "Al34": [4.57, 7.96, 0.97], "Al35": [2.71, 10.08, 2.18], "Al36": [9.54, 3.67, 7.27], "Al37": [4.51, 5.61, 7.4], "Al38": [10.14, 9.27, 2.44], "Al39": [4.81, 3.06, 5.75], "Al40": [7.15, 7.49, 9.43], "Al41": [9.93, 0.85, 5.75], "Al42": [10.46, 4.06, 10.46], "Al43": [6.22, 3.58, 8.28], "O44": [9.73, 6.1, 3.99], "O45": [8.01, 3.18, 8.09], "O46": [0.76, 10.31, 5.93], "O47": [9.71, 9.16, 8.56], "O48": [5.12, 10.07, 6.33], "O49": [7.03, 6.0, 4.34], "O50": [5.39, 2.39, 2.24], "O51": [5.5, 8.72, 2.36], "O52": [8.98, 8.91, 3.73], "O53": [2.1, 6.56, 4.51], "O54": [1.24, 0.91, 9.28], "O55": [1.8, 3.81, 10.6], "O56": [6.08, 3.57, 4.6], "O57": [1.96, 5.85, 1.54], "O58": [8.75, 4.0, 5.64], "O59": [3.99, 3.88, 0.65], "O60": [2.33, 10.07, 0.54], "O61": [8.89, 0.64, 4.27], "O62": [9.52, 5.29, 1.0], "O63": [4.83, 7.33, 7.3], "O64": [8.72, 0.54, 9.47], "O65": [9.81, 9.76, 0.74], "O66": [3.24, 9.4, 4.8], "O67": [7.5, 0.5, 1.72], "O68": [6.82, 5.84, 10.0], "O69": [4.52, 6.76, 4.11], "O70": [0.61, 4.18, 2.72], "O71": [6.48, 0.24, 8.48], "O72": [6.27, 4.9, 6.99], "O73": [6.35, -0.06, 4.04], "O74": [3.4, 4.04, 3.31], "O75": [10.36, 2.04, 7.15], "O76": [5.26, 6.37, 12.15], "O77": [8.5, 10.51, 6.46], "O78": [2.94, 0.8, 7.09], "O79": [3.82, 1.87, 9.85], "O80": [7.62, 7.09, 2.31], "O81": [2.41, 2.12, 2.14], "O82": [4.13, 1.72, 4.85], "O83": [1.13, 10.33, 2.92], "O84": [2.72, 6.01, 7.96], "O85": [10.08, 7.45, 6.29], "O86": [6.79, 4.61, 1.56], "O87": [3.88, 4.59, 5.97], "O88": [6.04, 8.53, 10.32], "O89": [5.19, 0.34, 0.63], "O90": [4.09, 0.24, 2.92], "O91": [7.08, 8.35, 5.21], "O92": [0.41, 2.14, 4.32], "O93": [2.04, 8.68, 7.39], "O94": [2.98, 8.29, 2.2], "O95": [10.09, 1.34, 1.84], "O96": [8.33, 3.04, 3.17], "O97": [6.45, 2.78, 9.97], "O98": [4.09, 10.17, 8.88], "O99": [7.21, 8.49, 7.98], "O100": [10.36, 4.52, 8.72], "O101": [8.67, 7.4, 10.3], "O102": [3.35, 7.56, -0.3], "O103": [0.7, 4.76, 6.04], "O104": [5.34, 2.32, 7.24], "O105": [2.33, 3.29, 8.04], "O106": [1.25, 7.65, 9.76], "O107": [4.68, 4.48, 8.83], "O108": [9.48, 2.62, 10.47], "O109": [10.73, 7.66, 2.03], "Ba110": [3.17, 7.87, 3.93]}}, "gap_in_hse06_ev": 5.53, "gap_in_r2scan_ev": 4.41, "levels": [{"charges": "0/−1", "above_valence_edge_in_hse06_ev": 1.43, "below_conduction_edge_in_hse06_ev": 4.09, "above_valence_edge_in_r2scan_ev": 0.59, "notes_on_hse06": ["Here a carrier lies mainly on the film's atoms beyond the defect's first neighbours at charge 0, in a trap that the film has anyway or that the defect made."]}], "states_in_hse06": [{"charge": "0", "unpaired_electrons": 1, "carriers": "some trapped elsewhere in the film", "lowest_of_the_charges_tried_at_fermi_levels": "below 1.43 eV", "formation_energy_in_r2scan_ev": 4.07, "bonds_of_the_added_Ba": "O at 2.39, O at 2.45, O at 2.46, O at 2.66, O at 2.78, O at 2.95, O at 3.15 Å", "atoms_with_most_spin": [{"atom": "O51", "spin": 0.87, "from_the_added_atom_angstrom": 3.6, "bonds": "Al at 1.88, Al at 1.91 Å"}], "other_minima": [{"uncorrected_energy_over_this_in_hse06_ev": 0.21, "unpaired_electrons": 1}, {"uncorrected_energy_over_this_in_hse06_ev": 0.51, "unpaired_electrons": 1, "carriers": "on or beside the defect"}, {"uncorrected_energy_over_this_in_hse06_ev": 0.7, "unpaired_electrons": 1}], "unpaired_electrons_tried_in_either_method": [1], "starts": {"HSE06": 4, "r²SCAN": 9}, "largest_force_ev_per_angstrom": 0.035, "relaxed_positions_of_atoms_that_moved_over_0.15_angstrom": {"Al1": [6.58, 3.31, 2.92], "Al2": [5.4, 0.63, 7.61], "Al5": [0.34, 8.97, 6.79], "Al6": [3.82, 2.0, 3.21], "Al7": [5.92, -0.01, 2.21], "Al9": [7.99, 2.04, 9.62], "Al10": [4.92, -0.04, 4.76], "Al11": [8.3, 10.12, 8.18], "Al12": [0.28, 6.13, 5.14], "Al13": [3.37, 5.07, 4.4], "Al14": [5.32, 4.97, 0.36], "Al15": [1.35, 4.99, 7.78], "Al19": [8.12, 7.29, 3.91], "Al21": [5.87, 6.19, 2.87], "Al22": [2.9, 0.54, 9.35], "Al24": [1.37, 2.04, 7.86], "Al28": [6.16, 8.44, 6.62], "Al30": [9.72, 3.44, 4.08], "Al31": [2.51, 10.27, 6.56], "Al33": [0.95, 1.23, 2.84], "Al34": [4.51, 7.95, 0.83], "Al35": [2.78, 10.33, 1.75], "Al42": [10.35, 3.96, 10.67], "O46": [0.87, 10.43, 5.89], "O48": [5.82, 10.24, 6.33], "O50": [5.35, 2.21, 2.27], "O51": [5.51, 8.85, 2.18], "O52": [8.9, 8.9, 3.55], "O53": [1.83, 5.78, 4.52], "O54": [1.18, 1.24, 9.39], "O58": [8.73, 3.86, 5.59], "O60": [2.32, 10.23, 0.11], "O63": [4.99, 7.3, 7.17], "O64": [8.96, 0.57, 9.39], "O66": [3.61, 9.72, 5.42], "O67": [7.45, 0.55, 1.55], "O69": [4.47, 6.28, 3.91], "O71": [6.75, 0.41, 8.76], "O73": [6.49, -0.02, 3.94], "O74": [3.25, 3.72, 3.29], "O76": [5.17, 6.36, 11.91], "O78": [2.73, 1.01, 7.47], "O79": [3.85, 1.98, 9.75], "O80": [7.37, 7.07, 2.25], "O81": [2.49, 1.62, 2.1], "O83": [1.21, 10.17, 2.78], "O84": [2.68, 6.12, 7.79], "O85": [10.47, 7.67, 5.99], "O86": [6.47, 4.66, 1.83], "O89": [5.01, 0.37, 0.63], "O90": [4.16, 0.03, 3.01], "O91": [7.23, 8.3, 5.22], "O93": [2.03, 8.88, 7.53], "O94": [3.07, 8.52, 1.71], "O97": [6.41, 2.89, 10.09], "O98": [4.33, 10.31, 8.64], "O100": [10.27, 4.43, 8.96], "O102": [3.35, 7.46, -0.51], "O103": [0.25, 4.97, 6.43], "O105": [2.27, 3.53, 8.09], "O107": [4.7, 4.62, 8.93], "O108": [9.3, 2.58, 10.69], "Ba110": [2.52, 8.08, 4.06]}}, {"charge": "−1", "unpaired_electrons": 0, "lowest_of_the_charges_tried_at_fermi_levels": "above 1.43 eV", "formation_energy_in_r2scan_ev": 4.66, "correction_included_in_hse06_ev": -0.02, "bonds_of_the_added_Ba": "O at 2.39, O at 2.42, O at 2.49, O at 2.61, O at 2.72, O at 2.96, O at 3.05, O at 3.18 Å", "unpaired_electrons_tried_in_either_method": [0], "starts": {"HSE06": 1, "r²SCAN": 7}, "largest_force_ev_per_angstrom": 0.012, "relaxed_positions_of_atoms_that_moved_over_0.15_angstrom": {"Al2": [5.42, 0.63, 7.59], "Al10": [4.87, 0.02, 4.73], "Al11": [8.28, 10.09, 8.22], "Al12": [0.33, 6.07, 5.16], "Al15": [1.39, 4.95, 7.76], "Al22": [2.9, 0.57, 9.36], "Al24": [1.33, 2.03, 7.89], "Al29": [8.46, 1.23, 2.72], "Al30": [9.7, 3.41, 4.1], "Al31": [2.49, 10.25, 6.6], "Al35": [2.84, 10.25, 1.76], "Al42": [10.4, 3.99, 10.64], "O48": [5.79, 10.23, 6.31], "O53": [1.88, 5.86, 4.53], "O54": [1.17, 1.22, 9.43], "O60": [2.38, 10.27, 0.13], "O63": [4.97, 7.33, 7.22], "O64": [8.93, 0.57, 9.42], "O66": [3.56, 9.8, 5.41], "O71": [6.74, 0.34, 8.72], "O77": [8.66, 10.42, 6.52], "O78": [2.68, 0.99, 7.49], "O83": [1.26, 10.28, 2.73], "O84": [2.68, 6.12, 7.81], "O85": [10.41, 7.55, 6.14], "O91": [7.24, 8.31, 5.22], "O93": [2.03, 8.85, 7.56], "O94": [3.02, 8.47, 1.72], "O95": [10.04, 1.21, 1.93], "O98": [4.31, 10.33, 8.62], "O100": [10.28, 4.46, 8.93], "O102": [3.38, 7.39, -0.45], "O103": [0.37, 4.83, 6.36], "O105": [2.27, 3.49, 8.1], "O108": [9.34, 2.6, 10.67], "Ba110": [2.35, 8.2, 4.11]}}]}